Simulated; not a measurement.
{"material": "amorphous SiO₂/largely crystalline HfO₂ with an oxide layer of 50% Dy and 50% Ra", "family": "dipole layers between amorphous silica and largely crystalline hafnia", "design": {"dopant": "Dy", "codopant": "Ra", "share": 50}, "added_cations_1e14_per_cm2": {"Dy": 3.63, "Ra": 3.63}, "method": "Learned potentials made this structure. NEP89 quenched the two films, and PET-MAD relaxed them, and then, with every mass set to 25 u, melted the middle of the stack at 5000 K, held it at 3200 K for 4.5 ps, cooled it to 1400 K in 9 ps and then to 100 K, and relaxed it. r²SCAN in our DFT code at 500 eV (PAW, Γ point, dipole correction) then relaxed it for up to 12 steps, towards 0.12 eV/Å. Atoms tagged 0 stayed where the potentials put them, and those tagged 2 moved as one body. The undoped stacks' and crystalline oxides' values were calculated beforehand in our DFT code, with the same PAW files. A threshold shift is the vacuum step of a blank, which is the same stack with a layer of HfO₂, less this stack's. The learned potential is poor for open 4f shells, so it melted Y in place of Dy, and only the DFT relaxation tells the two apart. There Dy is trivalent, with its 4f electrons held in the core, so their levels are left out of the gap.", "check_against_measurements": "This method missed its check: for six elements, differences between mean shifts were 0.32 V off, where 0.25 was allowed and predicting no change gives 0.44. That supports a large change's direction, and not its size. The other quantities are unchecked. Measured with Dy alone, in other stacks: about −0.25 V from a 1 nm cap, of which an unknown share reached the interface (Van Elshocht et al., Journal of Vacuum Science and Technology B 27, 209, 2009). No measured shift was compared for Ra.", "limits": "There is no silicon channel, gate metal or fixed charge, and the layer was put at the interface by hand. The potentials have no explicit long-range electrostatics. PET-MAD's energies favour large dipoles more than r²SCAN's do, so it probably exaggerates differences between layers. The slab's free faces can set its gap. The melt's height is fixed by an assumed volume for each oxide, which the added thickness mostly repeats.", "note": "This is one small glass. Its step scatters from glass to glass by 0.6 to 1.2 V, depending on the layer, so only the mean of many is a prediction. A state's shares are as our DFT code divides it among the atoms, and another division would give other shares.", "caution": "Some of these results are doubtful; see the notes after them.", "zero_of_the_shifts": "The blank only adds HfO₂ to HfO₂, which should shift nothing, yet its vacuum step lies 0.26 ± 0.05 V from that of the stack with no layer, for an unknown cause. So the zero of these shifts is unsure by about that much, and those from the blank were mostly more negative than the measured ones.", "threshold_shift_of_all_cells_V": {"mean": -0.805, "standard_error": 0.084, "cells": 126, "mean_from_the_stack_with_no_layer": -0.534}, "r2SCAN": {"vacuum_step_hafnia_less_silica_eV": -0.252, "slab_gap_eV": 4.097, "highest_filled_state_shares": {"O": 0.95, "Si": 0.0, "Hf": 0.04, "Ra": 0.0, "Dy": 0.0}, "lowest_empty_state_shares": {"O": 0.68, "Si": 0.19, "Hf": 0.05, "Ra": 0.02, "Dy": 0.05}, "threshold_shift_V": -1.209, "largest_force_left_eV_per_angstrom": 0.057, "dopants": {"Dy": {"effective_coordination_number": 5.46, "oxygen_bond_angstrom": 2.285, "share_of_its_oxygens_on_Si": 0.44, "share_of_its_oxygens_on_Hf": 0.61}, "Ra": {"effective_coordination_number": 6.45, "oxygen_bond_angstrom": 2.823, "share_of_its_oxygens_on_Si": 0.22, "share_of_its_oxygens_on_Hf": 0.93}}, "Si_O_Si_bridges": 42, "oxygens_on_one_Si": 12, "O_O_bonds": 0}, "structure_from_the_learned_potentials": {"cell_angstrom": [10.5, 10.5, 30.0], "elements": "O Si O O O O O O O O O O O Si Si Si O O Si Si O O O O Si Si O Si Si O Si O Si O O O O Si O Si Si O O O Si O O O O O Si O O O O O O O Si O Si O Si O O Si Si Si Si O O O Hf O O Hf Hf O O O O O O O O O O O O Hf O O O Hf O Hf O O O O O O Hf O Hf O O Hf Hf Hf O O Hf O O O Hf Hf O O O O Hf O Hf Hf O Hf O Hf O Hf O O Hf Hf O O O Hf O O O Hf Ra O Dy O Dy O O Dy Dy O O O O O Ra O Ra Ra", "tags": "011001110001000011001101111100011001001110000010100101100001111000110011111211222221112122211112112122211122112122221122112121221122211222111212111111111111111111", "positions_angstrom": [[9.02, 7.674, 6.242], [0.241, 8.86, 10.895], [2.932, 7.19, 11.202], [6.569, 7.898, 8.852], [5.704, 0.952, 7.894], [6.18, 1.339, 12.105], [6.533, 6.463, 13.082], [2.83, 1.502, 10.04], [7.184, 9.766, 6.304], [5.627, 4.313, 5.676], [6.888, 3.154, 7.561], [1.146, 2.848, 11.508], [9.786, 10.264, 6.202], [10.114, 6.482, 6.58], [3.222, 9.884, 6.522], [6.782, 3.162, 5.933], [0.512, 9.137, 12.46], [8.91, 3.102, 13.414], [4.653, 4.762, 6.942], [9.652, 3.538, 6.217], [5.64, 6.034, 10.557], [0.516, 7.304, 10.491], [3.261, 10.345, 8.074], [5.749, 2.727, 9.94], [5.702, 5.525, 12.078], [1.902, 6.654, 10.048], [1.391, 9.763, 10.117], [10.09, 4.203, 13.815], [9.175, 4.836, 8.839], [6.327, 1.685, 5.442], [5.993, 0.391, 6.37], [6.941, 9.959, 10.494], [1.985, 6.751, 15.493], [0.166, 2.249, 6.075], [3.303, 5.57, 6.517], [0.115, 5.027, 12.488], [5.41, 5.811, 7.908], [2.508, 6.942, 6.934], [4.004, 7.952, 13.515], [5.511, 2.661, 11.527], [7.795, 8.9, 9.608], [2.224, 7.022, 8.527], [3.272, 8.268, 6.442], [9.987, 6.098, 8.172], [8.67, 9.215, 6.733], [1.891, 0.118, 5.901], [9.056, 8.672, 10.695], [4.352, 3.371, 7.778], [8.812, 0.596, 12.161], [10.084, 5.055, 5.77], [0.534, 0.724, 6.604], [9.756, 4.269, 10.217], [1.067, 7.062, 6.223], [2.198, 0.921, 12.662], [6.212, 3.98, 12.21], [8.748, 9.251, 8.354], [8.274, 3.358, 5.361], [9.363, 3.619, 7.8], [5.638, 2.512, 8.367], [3.937, 2.791, 11.911], [7.302, 0.141, 11.966], [4.178, 5.533, 12.793], [0.578, 4.326, 11.113], [4.597, 10.316, 5.802], [0.81, 0.624, 8.234], [6.348, 6.304, 9.108], [2.568, 2.008, 11.563], [3.144, 6.822, 12.756], [2.168, 0.381, 9.124], [7.698, 5.417, 9.103], [6.905, 9.687, 13.251], [1.781, 5.052, 10.31], [7.425, 8.554, 17.297], [3.468, 6.128, 15.776], [5.619, 8.586, 18.733], [2.031, 0.864, 24.206], [1.999, 7.866, 20.318], [6.291, 1.983, 14.888], [3.78, 7.263, 24.638], [3.78, 10.07, 24.579], [7.278, 10.072, 24.587], [7.282, 2.013, 24.637], [3.78, 4.82, 24.584], [8.97, 8.849, 18.663], [7.351, 3.471, 20.901], [10.499, 6.364, 20.486], [9.02, 4.867, 22.63], [3.31, 0.728, 17.342], [9.029, 7.588, 22.823], [9.029, 0.866, 24.209], [5.529, 10.115, 22.625], [3.839, 3.593, 21.023], [2.326, 9.038, 18.758], [5.527, 2.476, 20.257], [0.302, 8.863, 20.953], [2.03, 6.115, 24.211], [6.28, 10.278, 16.879], [4.126, 0.798, 20.155], [9.019, 10.116, 22.625], [8.304, 3.564, 16.436], [7.278, 4.822, 24.592], [5.529, 4.866, 22.63], [5.531, 0.865, 24.21], [5.891, 4.822, 15.235], [5.516, 9.751, 20.397], [6.675, 0.829, 19.972], [3.78, 2.011, 24.637], [0.281, 3.451, 23.111], [2.367, 0.852, 18.976], [2.039, 4.246, 20.382], [2.028, 4.862, 22.628], [7.901, 6.28, 20.055], [3.782, 8.7, 23.108], [2.031, 2.336, 22.819], [5.53, 7.588, 22.825], [2.027, 10.111, 22.624], [7.399, 3.596, 14.764], [9.134, 4.77, 20.42], [0.278, 10.07, 24.576], [0.281, 7.263, 24.637], [0.23, 3.501, 21.011], [0.497, 0.572, 18.346], [0.281, 8.7, 23.107], [0.64, 0.038, 14.949], [7.28, 3.456, 23.114], [9.052, 7.876, 20.396], [7.282, 7.264, 24.639], [3.781, 3.452, 23.11], [2.183, 2.861, 18.988], [5.217, 6.598, 14.745], [0.282, 2.011, 24.636], [9.029, 6.117, 24.214], [5.532, 2.338, 22.825], [7.271, 8.761, 21.02], [6.106, 0.041, 14.948], [5.531, 6.116, 24.215], [9.03, 2.34, 22.823], [0.279, 4.821, 24.582], [3.823, 8.484, 20.987], [9.384, 5.212, 16.832], [2.607, 6.037, 19.709], [2.03, 7.585, 22.821], [9.726, 4.39, 18.601], [7.28, 8.705, 23.111], [5.38, 5.986, 20.053], [5.884, 8.008, 15.865], [4.11, 9.228, 17.084], [0.722, 3.277, 14.441], [2.359, 9.63, 13.921], [8.09, 6.632, 17.075], [1.85, 6.691, 13.784], [10.479, 1.346, 13.353], [0.2, 9.588, 16.845], [0.731, 6.092, 16.243], [9.177, 5.262, 14.662], [5.316, 3.5, 18.684], [2.065, 8.357, 15.887], [4.198, 10.259, 14.99], [3.921, 3.245, 16.529], [8.688, 9.243, 15.939], [9.254, 1.066, 20.21], [8.938, 7.836, 13.646]]}, "structure_after_r2SCAN": {"cell_angstrom": [10.5, 10.5, 30.0], "elements": "O Si O O O O O O O O O O O Si Si Si O O Si Si O O O O Si Si O Si Si O Si O Si O O O O Si O Si Si O O O Si O O O O O Si O O O O O O O Si O Si O Si O O Si Si Si Si O O O Hf O O Hf Hf O O O O O O O O O O O O Hf O O O Hf O Hf O O O O O O Hf O Hf O O Hf Hf Hf O O Hf O O O Hf Hf O O O O Hf O Hf Hf O Hf O Hf O Hf O O Hf Hf O O O Hf O O O Hf Ra O Dy O Dy O O Dy Dy O O O O O Ra O Ra Ra", "tags": "011001110001000011001101111100011001001110000010100101100001111000110011111211222221112122211112112122211122112122221122112121221122211222111212111111111111111111", "positions_angstrom": [[9.02, 7.674, 6.242], [0.245, 8.883, 10.91], [2.945, 7.222, 11.194], [6.569, 7.898, 8.852], [5.704, 0.952, 7.894], [6.223, 1.371, 12.098], [6.573, 6.534, 13.018], [2.852, 1.517, 10.002], [7.184, 9.766, 6.304], [5.627, 4.313, 5.676], [6.888, 3.154, 7.561], [1.188, 2.874, 11.461], [9.786, 10.264, 6.202], [10.114, 6.482, 6.58], [3.222, 9.884, 6.522], [6.782, 3.162, 5.933], [0.531, 9.186, 12.459], [8.987, 3.153, 13.414], [4.653, 4.762, 6.942], [9.652, 3.538, 6.217], [5.625, 6.029, 10.535], [0.524, 7.335, 10.479], [3.261, 10.345, 8.074], [5.781, 2.74, 9.93], [5.717, 5.568, 12.073], [1.912, 6.68, 10.056], [1.405, 9.769, 10.11], [10.18, 4.245, 13.786], [9.175, 4.836, 8.839], [6.327, 1.685, 5.442], [5.993, 0.391, 6.37], [6.968, 10.006, 10.462], [2.091, 6.859, 15.498], [0.166, 2.249, 6.075], [3.303, 5.57, 6.517], [0.179, 5.075, 12.452], [5.41, 5.811, 7.908], [2.508, 6.942, 6.934], [4.086, 8.011, 13.459], [5.556, 2.698, 11.524], [7.803, 8.906, 9.615], [2.224, 7.022, 8.527], [3.272, 8.268, 6.442], [9.987, 6.098, 8.172], [8.67, 9.215, 6.733], [1.891, 0.118, 5.901], [9.056, 8.679, 10.706], [4.352, 3.371, 7.778], [8.888, 0.708, 12.033], [10.084, 5.055, 5.77], [0.534, 0.724, 6.604], [9.772, 4.275, 10.208], [1.067, 7.062, 6.223], [2.245, 0.943, 12.613], [6.243, 4.024, 12.191], [8.748, 9.251, 8.354], [8.274, 3.358, 5.361], [9.363, 3.619, 7.8], [5.638, 2.512, 8.367], [3.974, 2.818, 11.878], [7.391, 0.204, 11.916], [4.196, 5.563, 12.771], [0.608, 4.348, 11.086], [4.597, 10.316, 5.802], [0.81, 0.624, 8.234], [6.348, 6.304, 9.108], [2.605, 2.035, 11.526], [3.196, 6.874, 12.749], [2.168, 0.381, 9.124], [7.698, 5.417, 9.103], [7.042, 9.766, 13.214], [1.793, 5.076, 10.264], [7.612, 8.757, 17.234], [3.581, 6.247, 15.742], [5.833, 8.891, 18.678], [2.273, 1.219, 24.152], [2.207, 8.121, 20.287], [6.314, 2.163, 14.832], [4.022, 7.618, 24.584], [4.022, 10.425, 24.525], [7.521, 10.426, 24.532], [7.524, 2.368, 24.583], [4.023, 5.175, 24.53], [9.175, 9.113, 18.569], [7.572, 3.828, 20.845], [10.74, 6.705, 20.414], [9.263, 5.222, 22.576], [3.523, 0.93, 17.312], [9.271, 7.943, 22.769], [9.272, 1.221, 24.155], [5.771, 10.47, 22.571], [4.078, 3.909, 20.968], [2.514, 9.255, 18.688], [5.75, 2.793, 20.169], [0.543, 9.19, 20.902], [2.273, 6.47, 24.157], [6.409, 10.432, 16.705], [4.322, 1.095, 20.126], [9.262, 10.47, 22.571], [8.411, 3.677, 16.43], [7.52, 5.177, 24.538], [5.772, 5.221, 22.576], [5.774, 1.22, 24.156], [6.038, 4.993, 15.22], [5.745, 10.071, 20.339], [6.87, 1.139, 19.864], [4.022, 2.366, 24.582], [0.523, 3.806, 23.057], [2.586, 1.106, 18.939], [2.288, 4.515, 20.303], [2.27, 5.217, 22.574], [8.156, 6.627, 19.973], [4.024, 9.055, 23.054], [2.273, 2.691, 22.765], [5.773, 7.942, 22.771], [2.27, 10.466, 22.569], [7.494, 3.72, 14.776], [9.345, 5.107, 20.385], [0.52, 10.425, 24.522], [0.523, 7.618, 24.582], [0.477, 3.848, 20.962], [0.714, 0.821, 18.32], [0.523, 9.054, 23.053], [0.787, 0.169, 14.946], [7.523, 3.811, 23.06], [9.278, 8.22, 20.344], [7.524, 7.619, 24.585], [4.023, 3.806, 23.056], [2.435, 3.123, 18.914], [5.321, 6.74, 14.733], [0.524, 2.366, 24.582], [9.271, 6.472, 24.16], [5.775, 2.693, 22.771], [7.511, 9.111, 20.966], [6.154, 0.219, 14.819], [5.774, 6.471, 24.16], [9.273, 2.694, 22.768], [0.521, 5.176, 24.528], [4.034, 8.797, 20.933], [9.501, 5.34, 16.803], [2.84, 6.311, 19.653], [2.272, 7.94, 22.767], [9.864, 4.596, 18.579], [7.522, 9.06, 23.057], [5.607, 6.322, 20.054], [6.02, 8.1, 15.868], [4.271, 9.427, 17.058], [0.833, 3.318, 14.363], [2.413, 9.677, 13.914], [8.288, 6.838, 16.956], [1.915, 6.796, 13.792], [10.552, 1.386, 13.332], [0.369, 9.784, 16.901], [0.86, 6.162, 16.24], [9.299, 5.321, 14.634], [5.533, 3.749, 18.584], [2.158, 8.457, 15.887], [4.264, 10.344, 14.907], [4.01, 3.433, 16.444], [8.867, 9.442, 15.897], [9.428, 1.44, 20.143], [9.008, 7.878, 13.712]]}, "notes_on_the_results": {"known_limit": "Where our DFT code holds a lanthanide's 4f shell in the core, it uses pslibrary's PAW files with an added f projector. That projector was set by agreement with VASP, so a repeat in VASP isn't wholly independent. "}, "run_times": ["melt and quench of 2 cells with the learned potential PET-MAD, 64 runs (162 atoms): 3,016 to 5,166 s each on 4 vCPUs (AMD EPYC, Intel Xeon).", "r²SCAN relaxation in our DFT code, 126 runs (162 atoms): 286 to 3,027 s each on 16 vCPUs (AMD EPYC, Intel Xeon).", "HSE06 single point in our DFT code, 4 runs (162 atoms): 567 to 840 s each on 16 vCPUs (AMD EPYC)."]}